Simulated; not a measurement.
{"material": "amorphous Si₀.₉Ti₀.₁O₁.₇₁N₀.₁₉ on Si₃Ge", "family": "amorphous insulators on silicon, germanium and other cubic channels", "design": {"channel": "Si3Ge", "host": "Si", "guest": "Ti", "share": 0.1, "nitrogen": 0.1}, "what": "one cell of amorphous Si₀.₉Ti₀.₁O₁.₇₁N₀.₁₉", "formula": "Ti4N8O68Si36", "method": "Quenched from the melt with the learned potential PET-MAD, which also gave the vibrations, and relaxed with its cell in r²SCAN (our DFT code). The gap with vibrations is from one snapshot, so its difference from the gap at rest is noisy. A gap is at Γ. It passes over one filled level for every 20 anions, and up to as many empty ones that are spread over fewer than ten atoms. The optical permittivity is from r²SCAN in VASP.", "check_against_measurements": {"summary": "This method failed its check, against internal photoemission from one group on 12 channels and photoemission from seven groups on silicon. Between channels, a change in the insulator's conduction edge over the channel's valence edge was 0.68 eV off (root mean square), where 0.5 was allowed and predicting no change gives 0.70. A change of insulator was 0.69 eV off for electrons, against 0.64, and 0.87 for holes, against 0.92. Without silica, both were about twice as far off as predicting no change. Against internal photoemission, the conduction edges of insulators other than silica lay 0.5 eV too low on silicon, on average, and 0.5 eV too high on germanium. Barriers for holes were 0.7 eV too high on average, and Al₂O₃'s and HfO₂'s on silicon 0.9 to 2.3 eV too high. Nine of the alloy channels weren't compared, SiGe among them. The channel's gap, which the barrier for electrons subtracts, is unchecked, as are the density, the permittivity and the bonds.", "properties": {}}, "caveats": ["By our own rule, a cell is partly crystallised if its cations' strongest Bragg peak is over half a perfect crystal's. Glassy ones have 0.15 to 0.4 of it, and some lie between.", "The hybrid's gaps of these glasses can miss those of real films by about 2 eV either way. Silica's is 9.9 eV against a measured 8.9 (Afanas'ev and Stesmans, 2000)."], "quench_ps": 13.8, "partly_crystallised": false, "density_g_cm3": 2.282, "optical_permittivity_zz": 2.402, "gap_ev": {"r2scan": 3.356, "hse06": 4.536, "dielectric_dependent_pbe0": 6.905, "dielectric_dependent_pbe0_with_vibrations": 6.698}, "cations": {"Si": {"anions_around": 3.944, "median_bond_angstrom": 1.626}, "Ti": {"anions_around": 4.75, "median_bond_angstrom": 1.904}}, "largest_force_left_ev_angstrom": 0.049, "structure_from_learned_potential": {"lattice_angstrom": [[12.107, 0.0, 0.0], [0.0, 12.107, 0.0], [0.0, 0.0, 12.107]], "sites_fractional": [["O", 0.6338, 0.6126, 0.892], ["Si", 0.6458, 0.0885, 0.7114], ["N", 0.7308, 0.2275, 0.9649], ["O", 0.8299, 0.3913, 0.8353], ["Si", 0.1875, 0.5555, 0.9588], ["O", 0.7469, 0.0129, 0.0125], ["Ti", 0.7281, 0.7219, 0.9436], ["O", 0.1699, 0.654, 0.8611], ["Si", 0.7156, 0.9306, 0.9134], ["O", 0.8246, 0.5532, 0.6223], ["O", 0.2897, 0.8776, 0.7256], ["Si", 0.8457, 0.4629, 0.9493], ["O", 0.0616, 0.4263, 0.2291], ["Si", 0.4897, 0.8761, 0.9686], ["O", 0.1012, 0.1318, 0.2156], ["O", 0.5905, 0.9298, 0.4602], ["Si", 0.3269, 0.6498, 0.6009], ["Si", 0.3956, 0.5124, 0.4093], ["N", 0.5227, 0.5488, 0.3838], ["Ti", 0.8584, 0.4469, 0.5137], ["O", 0.3901, 0.9995, 0.4924], ["O", 0.1827, 0.2153, 0.9683], ["O", 0.5737, 0.1214, 0.0976], ["O", 0.034, 0.548, 0.7287], ["O", 0.4861, 0.0058, 0.9394], ["Si", 0.0348, 0.89, 0.6811], ["O", 0.4891, 0.861, 0.6467], ["O", 0.1631, 0.3478, 0.406], ["Si", 0.6455, 0.5065, 0.362], ["O", 0.9279, 0.1528, 0.5443], ["O", 0.0443, 0.3022, 0.83], ["Si", 0.0261, 0.0725, 0.1163], ["O", 0.3763, 0.3809, 0.3912], ["O", 0.9262, 0.3667, 0.6478], ["O", 0.7691, 0.1444, 0.1798], ["O", 0.2907, 0.6078, 0.0369], ["O", 0.9294, 0.995, 0.1786], ["Si", 0.5807, 0.9441, 0.3254], ["Si", 0.4725, 0.1195, 0.0095], ["N", 0.2177, 0.4361, 0.9123], ["O", 0.1161, 0.6357, 0.2265], ["Si", 0.218, 0.6764, 0.3007], ["Si", 0.1803, 0.3146, 0.8774], ["O", 0.4326, 0.8102, 0.8677], ["Si", 0.231, 0.0947, 0.9944], ["Si", 0.1827, 0.7715, 0.5223], ["Ti", 0.9, 0.2478, 0.938], ["O", 0.5177, 0.8356, 0.2752], ["O", 0.7567, 0.6929, 0.0888], ["O", 0.5398, 0.063, 0.6353], ["O", 0.2577, 0.2718, 0.775], ["Si", 0.7776, 0.5751, 0.1445], ["O", 0.924, 0.3835, 0.0188], ["O", 0.9664, 0.2707, 0.3658], ["Si", 0.9981, 0.2684, 0.7068], ["Si", 0.9631, 0.1466, 0.4164], ["O", 0.6723, 0.9987, 0.8067], ["O", 0.6989, 0.5474, 0.2454], ["O", 0.9818, 0.4737, 0.4278], ["O", 0.8099, 0.8391, 0.8818], ["Si", 0.8163, 0.0378, 0.245], ["Si", 0.2338, 0.2159, 0.6586], ["O", 0.1025, 0.2334, 0.6328], ["Si", 0.7053, 0.1315, 0.0629], ["Si", 0.0407, 0.5429, 0.1649], ["N", 0.4944, 0.4842, 0.0291], ["N", 0.7354, 0.4372, 0.4367], ["O", 0.4194, 0.8566, 0.0813], ["O", 0.2684, 0.0302, 0.8827], ["O", 0.3481, 0.1162, 0.0607], ["O", 0.7486, 0.0794, 0.6273], ["O", 0.5013, 0.2211, 0.9272], ["O", 0.3172, 0.7603, 0.5219], ["Si", 0.6032, 0.4976, 0.9523], ["Si", 0.4058, 0.8118, 0.7391], ["N", 0.2916, 0.1719, 0.3597], ["O", 0.1463, 0.7298, 0.4041], ["O", 0.865, 0.5825, 0.8884], ["O", 0.1345, 0.0183, 0.0509], ["O", 0.0833, 0.0869, 0.4164], ["Si", 0.6222, 0.2641, 0.8822], ["O", 0.4623, 0.6627, 0.1587], ["Si", 0.4225, 0.786, 0.1954], ["Si", 0.502, 0.9615, 0.5571], ["O", 0.4867, 0.0424, 0.3073], ["Si", 0.1767, 0.0949, 0.3195], ["N", 0.9588, 0.1547, 0.027], ["Si", 0.1015, 0.6587, 0.7484], ["O", 0.1015, 0.9708, 0.7617], ["O", 0.1849, 0.6677, 0.6297], ["O", 0.3016, 0.2707, 0.5594], ["O", 0.3911, 0.68, 0.7109], ["Si", 0.2835, 0.2938, 0.4284], ["O", 0.2996, 0.7694, 0.2473], ["O", 0.3566, 0.539, 0.5405], ["Si", 0.2332, 0.9936, 0.7615], ["O", 0.8649, 0.0748, 0.3634], ["O", 0.0241, 0.7673, 0.734], ["O", 0.0779, 0.559, 0.0383], ["O", 0.9168, 0.1639, 0.7474], ["Ti", 0.8909, 0.5044, 0.7421], ["O", 0.2968, 0.5755, 0.3389], ["O", 0.2581, 0.9846, 0.3139], ["Si", 0.8783, 0.0816, 0.6443], ["O", 0.6156, 0.3971, 0.867], ["O", 0.6362, 0.2116, 0.7591], ["Si", 0.0448, 0.3809, 0.3542], ["O", 0.261, 0.085, 0.669], ["O", 0.1068, 0.8686, 0.567], ["O", 0.9067, 0.5627, 0.171], ["Si", 0.3668, 0.0502, 0.369], ["O", 0.9227, 0.9551, 0.652], ["O", 0.7358, 0.4868, 0.0361], ["Si", 0.4144, 0.5798, 0.069], ["O", 0.7042, 0.9619, 0.2725], ["N", 0.6228, 0.8356, 0.9649]]}, "structure_after_r2scan": {"lattice_angstrom": [[11.773, 0.034, 0.002], [0.034, 12.16, 0.449], [0.002, 0.449, 12.23]], "sites_fractional": [["O", 0.6341, 0.6108, 0.8824], ["Si", 0.6467, 0.098, 0.7108], ["N", 0.7308, 0.2174, 0.9618], ["O", 0.8284, 0.396, 0.84], ["Si", 0.1848, 0.5569, 0.9551], ["O", 0.7688, 0.9984, 0.009], ["Ti", 0.7331, 0.7165, 0.9315], ["O", 0.1682, 0.6551, 0.8507], ["Si", 0.7346, 0.9282, 0.9074], ["O", 0.8205, 0.5572, 0.6141], ["O", 0.2876, 0.8757, 0.7312], ["Si", 0.8506, 0.4645, 0.9487], ["O", 0.0775, 0.4411, 0.2301], ["Si", 0.4939, 0.8713, 0.9587], ["O", 0.1086, 0.1345, 0.217], ["O", 0.5897, 0.9165, 0.4729], ["Si", 0.3263, 0.6543, 0.5995], ["Si", 0.3895, 0.5204, 0.413], ["N", 0.5196, 0.5587, 0.3846], ["Ti", 0.8549, 0.4501, 0.5154], ["O", 0.3908, 0.9991, 0.5067], ["O", 0.1899, 0.2033, 0.9632], ["O", 0.5788, 0.0807, 0.0837], ["O", 0.0322, 0.5526, 0.7229], ["O", 0.4807, 0.0005, 0.9161], ["Si", 0.0317, 0.8989, 0.665], ["O", 0.4943, 0.8524, 0.6622], ["O", 0.1588, 0.3408, 0.4124], ["Si", 0.6396, 0.5035, 0.3618], ["O", 0.9255, 0.1796, 0.5347], ["O", 0.0427, 0.2967, 0.8325], ["Si", 0.0286, 0.0695, 0.1309], ["O", 0.3734, 0.3907, 0.3938], ["O", 0.9239, 0.3722, 0.6528], ["O", 0.7641, 0.1278, 0.1757], ["O", 0.2902, 0.6079, 0.0291], ["O", 0.9359, 0.99, 0.2023], ["Si", 0.5806, 0.933, 0.3382], ["Si", 0.4729, 0.0991, 0.0005], ["N", 0.2047, 0.4339, 0.9205], ["O", 0.1064, 0.6538, 0.2219], ["Si", 0.21, 0.6892, 0.2974], ["Si", 0.1822, 0.314, 0.8798], ["O", 0.4274, 0.7929, 0.8776], ["Si", 0.2279, 0.0786, 0.9982], ["Si", 0.1836, 0.7836, 0.5122], ["Ti", 0.9016, 0.2499, 0.9473], ["O", 0.5179, 0.8305, 0.2825], ["O", 0.7465, 0.6843, 0.0791], ["O", 0.5406, 0.0554, 0.6432], ["O", 0.2627, 0.2875, 0.7747], ["Si", 0.7709, 0.5656, 0.139], ["O", 0.9302, 0.3818, 0.0204], ["O", 0.9641, 0.2774, 0.3408], ["Si", 0.9992, 0.2695, 0.71], ["Si", 0.958, 0.1594, 0.41], ["O", 0.6986, 0.01, 0.8032], ["O", 0.6913, 0.5297, 0.2395], ["O", 0.9782, 0.47, 0.4233], ["O", 0.8262, 0.8333, 0.8776], ["Si", 0.8167, 0.0319, 0.2581], ["Si", 0.2422, 0.2222, 0.6678], ["O", 0.1074, 0.2384, 0.6392], ["Si", 0.7129, 0.1096, 0.0557], ["Si", 0.042, 0.5559, 0.1627], ["N", 0.4983, 0.4887, 0.0373], ["N", 0.7297, 0.4318, 0.442], ["O", 0.4368, 0.8592, 0.0797], ["O", 0.2508, 0.0068, 0.8939], ["O", 0.3501, 0.0896, 0.0598], ["O", 0.743, 0.107, 0.6171], ["O", 0.496, 0.2154, 0.932], ["O", 0.3219, 0.7678, 0.5164], ["Si", 0.6012, 0.4957, 0.9497], ["Si", 0.4018, 0.8014, 0.7489], ["N", 0.2973, 0.1752, 0.3662], ["O", 0.1419, 0.7446, 0.3983], ["O", 0.8681, 0.5848, 0.8822], ["O", 0.1317, 0.0084, 0.0682], ["O", 0.0794, 0.0956, 0.4196], ["Si", 0.6177, 0.2615, 0.8824], ["O", 0.4578, 0.662, 0.161], ["Si", 0.4275, 0.7864, 0.1954], ["Si", 0.5058, 0.9554, 0.57], ["O", 0.49, 0.0365, 0.3173], ["Si", 0.1788, 0.1008, 0.3274], ["N", 0.9585, 0.1524, 0.0381], ["Si", 0.0968, 0.6648, 0.7397], ["O", 0.0958, 0.9724, 0.7485], ["O", 0.1806, 0.6763, 0.6216], ["O", 0.3115, 0.2689, 0.5622], ["O", 0.3831, 0.6751, 0.714], ["Si", 0.2866, 0.2938, 0.4322], ["O", 0.2974, 0.7791, 0.2399], ["O", 0.3537, 0.5451, 0.5429], ["Si", 0.23, 0.9888, 0.7683], ["O", 0.8572, 0.0839, 0.3691], ["O", 0.0165, 0.7731, 0.7186], ["O", 0.0755, 0.5719, 0.0359], ["O", 0.918, 0.1615, 0.7396], ["Ti", 0.8868, 0.5082, 0.7374], ["O", 0.2854, 0.5847, 0.3435], ["O", 0.2578, 0.9876, 0.3325], ["Si", 0.8765, 0.0973, 0.6326], ["O", 0.6084, 0.3953, 0.8719], ["O", 0.6244, 0.2155, 0.7598], ["Si", 0.0454, 0.3847, 0.3497], ["O", 0.2725, 0.0927, 0.6909], ["O", 0.1105, 0.8815, 0.5557], ["O", 0.9031, 0.5593, 0.169], ["Si", 0.3701, 0.0505, 0.3817], ["O", 0.9189, 0.9695, 0.6311], ["O", 0.7368, 0.4819, 0.0327], ["Si", 0.4156, 0.5836, 0.0707], ["O", 0.7099, 0.9483, 0.2907], ["N", 0.6307, 0.8361, 0.946]]}, "run_times": ["r²SCAN and HSE06 on the channel's crystal in our DFT code (8 atoms): 120 s on 16 vCPUs (Intel Xeon).", "melt, quench and vibrations of the glass with PET-MAD, 6 runs (116 atoms): 2,760 to 3,113 s each on 4 vCPUs (AMD EPYC).", "r²SCAN relaxation of the glass in our DFT code, 6 runs (116 atoms): 142 to 260 s each on 16 vCPUs (AMD EPYC).", "levels of the glass in our DFT code, once with HSE06 and twice with dielectric-dependent PBE0, 6 runs (116 atoms): 180 to 379 s each on 16 vCPUs (AMD EPYC, Intel Xeon).", "melt and quench of the insulator on the channel with PET-MAD, 10 runs (237 atoms): 1,111 to 1,862 s each on 16 vCPUs (AMD EPYC).", "r²SCAN relaxation of the stack in our DFT code, 10 runs (237 atoms): 158 to 699 s each on 16 vCPUs (AMD EPYC, Intel Xeon)."]}